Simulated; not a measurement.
{"formula": "KPd2O3", "space_group": "R-3m", "property": "elastic stiffness", "method": {"name": "r²SCAN, from the stresses under strains of about 1% with the atoms relaxed, at 0 K", "program": "dft", "known_error": "In our tests of r²SCAN on semiconductors and insulators without moments, the bulk modulus was typically 6% from the measured one (167 crystals), and the shear modulus 4%, mostly too high (57)."}, "notes": ["The constants are the independent ones, in Voigt's notation, with x along a and y in the plane of a and b.", "The first three moduli are a polycrystal's, as Hill's means of Reuss's and Voigt's bounds, and they give the sound speeds and the Debye temperature. The hydrostatic bulk modulus is a single crystal's, in the limit of zero pressure. The minimum conductivity is Cahill's estimate of what vibrations alone would carry in the same solid fully disordered, at high temperature, and isn't the crystal's.", "An elastically stable crystal can still have unstable vibrations."], "caution": "The crystal's structure or ground state is in some doubt; see the notes after the results.", "structure": {"cell": {"a": 6.127, "c": 18.382}, "sites": [["K", "6c", 0, 0, 0.1706], ["Pd", "3a", 0, 0, 0], ["Pd", "9e", 0.5, 0, 0], ["O", "18h", 0.1668, 0.8332, 0.7213]], "relaxed_in": "r²SCAN", "starting_structure": "a measured one from the Crystallography Open Database"}, "values": {"bulk_modulus_GPa": 70.4, "shear_modulus_GPa": 30.8, "young_modulus_GPa": 80.7, "poisson_ratio": 0.31, "elastically_stable": true, "elastic_constants_GPa": {"C11": 150, "C12": 58.6, "C13": 34.6, "C33": 98.5, "C44": 17.6, "C14": 3.0}, "density_g_per_cm3": 5.0, "hydrostatic_bulk_modulus_GPa": 68.0, "bulk_modulus_bounds_GPa": [68.0, 72.7], "shear_modulus_bounds_GPa": [27.3, 34.3], "universal_anisotropy_index": 1.3, "bulk_over_shear_modulus": 2.28, "young_moduli_along_x_y_z_GPa": [122, 122, 87.0], "linear_compressibilities_along_x_y_z_per_TPa": [3.51, 3.51, 7.68], "longitudinal_sound_speed_km_per_s": 4.72, "transverse_sound_speed_km_per_s": 2.48, "mean_sound_speed_km_per_s": 2.78, "debye_temperature_K": 324, "minimum_lattice_thermal_conductivity_W_per_m_K": 0.83}, "ground_state": {"method": "r²SCAN", "program": "dft", "energy_above_hull_meV_per_atom": 0, "magnetic_order": "none"}, "notes_on_the_results": {"notes": ["The remaining notes are on the crystal's structure and ground state.", "In our tests on compounds of Rh, Ir, Pd, Pt or Au with oxygen or a halogen, so narrow a gap in r²SCAN was typically 45 to 65% narrower than HSE06's, which may itself be too wide."]}, "run_times": {"this_property": ["r²SCAN relaxation in a fixed cell for the elastic constants, 5 runs (12 atoms, 320 k-points): from 6 s (1 step) to 20 s (4 steps) on 16 vCPUs (AMD EPYC), summing to 78 s."]}}